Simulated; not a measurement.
{"material": "amorphous SiO₂/largely crystalline HfO₂ with an oxide layer of 75% Mg and 25% Pr", "family": "dipole layers between amorphous silica and largely crystalline hafnia", "design": {"dopant": "Mg", "codopant": "Pr", "share": 25}, "added_cations_1e14_per_cm2": {"Mg": 5.44, "Pr": 1.81}, "method": "Learned potentials made this structure. NEP89 quenched the two films, and PET-MAD relaxed them, and then, with every mass set to 25 u, melted the middle of the stack at 5000 K, held it at 3200 K for 4.5 ps, cooled it to 1400 K in 9 ps and then to 100 K, and relaxed it. r²SCAN in our DFT code at 500 eV (PAW, Γ point, dipole correction) then relaxed it for up to 12 steps, towards 0.12 eV/Å. Atoms tagged 0 stayed where the potentials put them, and those tagged 2 moved as one body. The undoped stacks' and crystalline oxides' values were calculated beforehand in our DFT code, with the same PAW files. A threshold shift is the vacuum step of a blank, which is the same stack with a layer of HfO₂, less this stack's. The learned potential is poor for open 4f shells, so it melted La in place of Pr, and only the DFT relaxation tells the two apart. There Pr is trivalent, with its 4f electrons held in the core, so their levels are left out of the gap.", "check_against_measurements": "This method missed its check: for six elements, differences between mean shifts were 0.32 V off, where 0.25 was allowed and predicting no change gives 0.44. That supports a large change's direction, and not its size. The other quantities are unchecked. No measured shift was compared for Pr.", "limits": "There is no silicon channel, gate metal or fixed charge, and the layer was put at the interface by hand. The potentials have no explicit long-range electrostatics. PET-MAD's energies favour large dipoles more than r²SCAN's do, so it probably exaggerates differences between layers. The slab's free faces can set its gap. The melt's height is fixed by an assumed volume for each oxide, which the added thickness mostly repeats.", "note": "This is one small glass. Its step scatters from glass to glass by 0.6 to 1.2 V, depending on the layer, so only the mean of many is a prediction. A state's shares are as our DFT code divides it among the atoms, and another division would give other shares.", "caution": "Some of these results are doubtful; see the notes after them.", "zero_of_the_shifts": "The blank only adds HfO₂ to HfO₂, which should shift nothing, yet its vacuum step lies 0.26 ± 0.05 V from that of the stack with no layer, for an unknown cause. So the zero of these shifts is unsure by about that much, and those from the blank were mostly more negative than the measured ones.", "threshold_shift_of_all_cells_V": {"mean": -0.412, "standard_error": 0.072, "cells": 128, "mean_from_the_stack_with_no_layer": -0.147}, "r2SCAN": {"vacuum_step_hafnia_less_silica_eV": -0.649, "slab_gap_eV": 4.245, "highest_filled_state_shares": {"Si": 0.0, "O": 0.95, "Hf": 0.04, "Mg": 0.0, "Pr": 0.0}, "lowest_empty_state_shares": {"Si": 0.24, "O": 0.61, "Hf": 0.02, "Mg": 0.09, "Pr": 0.03}, "threshold_shift_V": -1.216, "largest_force_left_eV_per_angstrom": 0.101, "dopants": {"Mg": {"effective_coordination_number": 4.18, "oxygen_bond_angstrom": 2.018, "share_of_its_oxygens_on_Si": 0.65, "share_of_its_oxygens_on_Hf": 0.61}, "Pr": {"effective_coordination_number": 5.34, "oxygen_bond_angstrom": 2.408, "share_of_its_oxygens_on_Si": 0.44, "share_of_its_oxygens_on_Hf": 0.56}}, "Si_O_Si_bridges": 39, "oxygens_on_one_Si": 18, "O_O_bonds": 0}, "structure_from_the_learned_potentials": {"cell_angstrom": [10.5, 10.5, 28.0], "elements": "Si O O O O Si O Si O O O O O O O O Si O O O O Si Si O Si Si Si Si O O O O O O O O O Si O O O Si Si O O O Si O Si Si Si Si O O Si O O O O O O O Si Si O O Si Si O Si O O O O O O O Hf O O O O O O Hf Hf Hf Hf Hf Hf Hf O O Hf Hf Hf Hf Hf Hf Hf Hf Hf Hf O O O O O Hf O O O Hf O O Hf O O O O O O O O O O O O O Hf O O Hf O O O O O Hf O O O O O Mg Mg O O O Mg O O O Mg Mg O O Pr Pr O Mg", "tags": "00000110011001011111111110001000100000011011111001110100100101001111111022111212111212111222212111111221221221112122111222122212221122221112211211111111111111111", "positions_angstrom": [[9.438, 1.567, 7.167], [3.667, 6.087, 7.327], [10.252, 8.343, 5.547], [7.912, 2.169, 7.32], [0.241, 3.894, 8.449], [0.125, 5.454, 12.401], [5.337, 8.924, 14.605], [0.986, 3.529, 7.075], [6.335, 0.138, 7.082], [8.023, 4.592, 9.798], [5.423, 10.13, 10.552], [3.45, 8.221, 8.85], [4.907, 9.695, 5.19], [1.515, 2.311, 10.256], [9.073, 8.654, 8.046], [3.947, 1.772, 10.875], [2.688, 2.685, 11.321], [6.671, 0.343, 13.415], [10.455, 4.813, 10.898], [2.684, 0.316, 14.581], [1.425, 6.381, 12.649], [6.839, 5.87, 9.95], [7.534, 1.071, 12.283], [9.365, 6.428, 12.589], [9.747, 4.794, 9.441], [6.342, 1.71, 7.437], [2.511, 9.424, 8.26], [1.383, 8.343, 5.75], [8.243, 10.251, 11.593], [2.467, 2.821, 7.198], [5.47, 8.047, 7.13], [5.261, 2.635, 6.621], [8.813, 6.719, 15.261], [9.355, 0.16, 6.387], [1.267, 4.969, 6.401], [10.402, 2.577, 6.312], [9.43, 6.233, 8.787], [3.481, 10.419, 5.602], [10.253, 1.352, 8.561], [1.824, 10.329, 9.348], [5.456, 6.27, 9.108], [2.72, 5.62, 6.08], [8.508, 5.727, 16.518], [0.022, 4.319, 13.589], [5.768, 1.826, 8.931], [6.159, 5.324, 11.298], [2.793, 1.977, 14.32], [7.583, 8.795, 5.802], [6.082, 9.27, 6.267], [5.351, 1.2, 10.364], [2.601, 6.614, 13.779], [9.043, 7.721, 9.373], [2.229, 6.995, 5.317], [0.12, 0.369, 11.115], [9.071, 9.065, 6.458], [2.196, 9.582, 5.032], [2.226, 2.216, 12.828], [1.453, 8.596, 7.356], [3.56, 4.339, 5.414], [7.564, 7.331, 9.998], [3.37, 10.364, 7.242], [9.847, 8.426, 10.59], [4.518, 7.212, 8.139], [3.714, 2.834, 6.101], [6.506, 1.942, 11.302], [3.001, 4.224, 11.27], [9.772, 9.645, 11.742], [8.191, 6.388, 13.719], [4.19, 2.685, 14.645], [0.766, 0.98, 9.793], [7.137, 3.122, 17.373], [3.457, 1.497, 5.171], [0.314, 9.8, 20.942], [3.818, 2.026, 21.15], [9.082, 5.811, 18.088], [2.064, 3.396, 19.32], [3.895, 6.056, 17.038], [7.317, 0.554, 22.531], [2.089, 0.554, 19.207], [7.313, 9.799, 20.944], [3.608, 0.862, 17.286], [5.588, 5.852, 19.073], [5.858, 0.686, 16.095], [5.565, 6.96, 22.962], [7.166, 4.608, 18.805], [3.816, 0.552, 22.529], [9.052, 2.245, 17.23], [7.241, 9.635, 18.798], [2.224, 7.35, 17.283], [2.065, 8.391, 21.426], [9.066, 3.144, 21.446], [9.064, 4.518, 22.915], [2.067, 1.704, 22.966], [0.435, 9.765, 18.701], [5.566, 8.39, 21.426], [1.987, 2.034, 17.814], [0.807, 4.391, 15.475], [5.467, 1.986, 17.603], [4.264, 10.069, 15.653], [3.857, 4.86, 18.849], [3.83, 9.926, 18.888], [7.315, 5.81, 22.541], [3.815, 5.811, 22.54], [5.455, 8.564, 19.33], [9.065, 6.959, 22.961], [5.564, 9.765, 22.893], [6.979, 8.608, 17.134], [2.063, 4.518, 22.915], [5.566, 3.142, 21.447], [0.859, 5.923, 16.738], [5.537, 3.338, 19.329], [0.467, 3.465, 17.365], [0.315, 5.81, 22.539], [2.295, 7.789, 14.867], [3.813, 4.55, 20.961], [0.316, 0.554, 22.529], [8.06, 0.614, 17.804], [5.568, 0.565, 18.974], [0.183, 1.009, 17.704], [0.314, 4.552, 20.96], [5.565, 4.518, 22.915], [7.316, 4.552, 20.96], [2.1, 8.517, 19.158], [0.316, 2.029, 21.151], [9.068, 9.763, 22.894], [2.064, 6.96, 22.96], [3.954, 6.828, 12.913], [3.816, 7.274, 21.144], [0.314, 7.273, 21.143], [9.066, 8.389, 21.426], [9.142, 8.876, 19.254], [9.077, 3.496, 19.264], [2.067, 3.142, 21.446], [9.066, 1.702, 22.968], [7.315, 7.273, 21.143], [7.317, 2.028, 21.152], [3.866, 3.395, 17.375], [8.912, 1.656, 15.389], [0.328, 4.861, 18.809], [5.568, 1.703, 22.968], [2.066, 9.765, 22.895], [2.072, 5.953, 18.934], [3.874, 8.743, 17.157], [3.811, 9.799, 20.941], [4.268, 5.477, 11.59], [7.314, 3.816, 11.855], [10.222, 9.375, 13.263], [2.568, 5.194, 14.646], [6.936, 5.691, 16.897], [5.6, 7.218, 17.562], [7.334, 7.689, 13.41], [9.152, 4.298, 15.949], [8.458, 2.347, 12.61], [4.064, 4.403, 15.668], [8.732, 3.281, 14.253], [0.872, 8.93, 16.869], [7.608, 4.862, 13.632], [7.693, 9.865, 15.298], [5.663, 8.725, 12.371], [1.761, 2.57, 15.501], [1.075, 9.338, 14.719]]}, "structure_after_r2SCAN": {"cell_angstrom": [10.5, 10.5, 28.0], "elements": "Si O O O O Si O Si O O O O O O O O Si O O O O Si Si O Si Si Si Si O O O O O O O O O Si O O O Si Si O O O Si O Si Si Si Si O O Si O O O O O O O Si Si O O Si Si O Si O O O O O O O Hf O O O O O O Hf Hf Hf Hf Hf Hf Hf O O Hf Hf Hf Hf Hf Hf Hf Hf Hf Hf O O O O O Hf O O O Hf O O Hf O O O O O O O O O O O O O Hf O O Hf O O O O O Hf O O O O O Mg Mg O O O Mg O O O Mg Mg O O Pr Pr O Mg", "tags": "00000110011001011111111110001000100000011011111001110100100101001111111022111212111212111222212111111221221221112122111222122212221122221112211211111111111111111", "positions_angstrom": [[9.438, 1.567, 7.167], [3.667, 6.087, 7.327], [10.252, 8.343, 5.547], [7.912, 2.169, 7.32], [0.241, 3.894, 8.449], [0.136, 5.373, 12.328], [5.302, 8.75, 14.444], [0.986, 3.529, 7.075], [6.335, 0.138, 7.082], [8.011, 4.56, 9.719], [5.4, 10.064, 10.461], [3.45, 8.221, 8.85], [4.907, 9.695, 5.19], [1.468, 2.298, 10.216], [9.073, 8.654, 8.046], [3.886, 1.68, 10.768], [2.674, 2.634, 11.242], [6.655, 0.175, 13.281], [10.441, 4.739, 10.841], [2.7, 0.178, 14.41], [1.439, 6.301, 12.531], [6.847, 5.831, 9.913], [7.5, 0.968, 12.181], [9.385, 6.355, 12.514], [9.728, 4.777, 9.403], [6.342, 1.71, 7.437], [2.511, 9.424, 8.26], [1.383, 8.343, 5.75], [8.218, 10.186, 11.429], [2.467, 2.821, 7.198], [5.47, 8.047, 7.13], [5.261, 2.635, 6.621], [8.838, 6.568, 15.17], [9.355, 0.16, 6.387], [1.267, 4.969, 6.401], [10.402, 2.577, 6.312], [9.43, 6.233, 8.787], [3.481, 10.419, 5.602], [10.253, 1.352, 8.561], [1.808, 10.307, 9.349], [5.444, 6.261, 9.108], [2.72, 5.62, 6.08], [8.516, 5.536, 16.389], [0.038, 4.217, 13.481], [5.766, 1.827, 8.92], [6.172, 5.271, 11.252], [2.821, 1.84, 14.2], [7.583, 8.795, 5.802], [6.082, 9.27, 6.267], [5.311, 1.133, 10.31], [2.629, 6.507, 13.646], [9.036, 7.71, 9.363], [2.229, 6.995, 5.317], [0.115, 0.327, 11.12], [9.071, 9.065, 6.458], [2.196, 9.582, 5.032], [2.224, 2.158, 12.737], [1.453, 8.596, 7.356], [3.56, 4.339, 5.414], [7.554, 7.302, 9.984], [3.37, 10.364, 7.242], [9.868, 8.376, 10.571], [4.518, 7.212, 8.139], [3.714, 2.834, 6.101], [6.43, 1.874, 11.285], [3.02, 4.162, 11.159], [9.737, 9.602, 11.701], [8.209, 6.285, 13.636], [4.231, 2.528, 14.519], [0.742, 0.949, 9.796], [7.149, 2.877, 17.214], [3.457, 1.497, 5.171], [0.318, 9.583, 20.773], [3.822, 1.809, 20.981], [9.081, 5.612, 17.956], [2.069, 3.202, 19.164], [3.901, 5.884, 16.891], [7.321, 0.337, 22.362], [2.101, 0.36, 19.048], [7.316, 9.583, 20.775], [3.606, 0.68, 17.129], [5.602, 5.634, 18.92], [5.862, 0.473, 15.943], [5.568, 6.744, 22.793], [7.167, 4.376, 18.64], [3.82, 0.336, 22.36], [9.067, 2.029, 17.063], [7.262, 9.412, 18.613], [2.231, 7.17, 17.139], [2.069, 8.174, 21.258], [9.069, 2.928, 21.277], [9.067, 4.302, 22.746], [2.07, 1.487, 22.797], [0.44, 9.582, 18.549], [5.569, 8.174, 21.257], [1.989, 1.847, 17.661], [0.835, 4.237, 15.345], [5.449, 1.795, 17.422], [4.252, 9.888, 15.501], [3.861, 4.668, 18.699], [3.85, 9.734, 18.727], [7.318, 5.594, 22.372], [3.818, 5.594, 22.371], [5.459, 8.356, 19.16], [9.068, 6.743, 22.792], [5.567, 9.548, 22.724], [6.994, 8.369, 16.971], [2.067, 4.302, 22.746], [5.57, 2.926, 21.278], [0.855, 5.772, 16.577], [5.533, 3.119, 19.158], [0.483, 3.293, 17.214], [0.318, 5.593, 22.37], [2.313, 7.675, 14.733], [3.817, 4.334, 20.792], [0.32, 0.337, 22.36], [8.126, 0.343, 17.582], [5.596, 0.356, 18.773], [0.201, 0.83, 17.556], [0.318, 4.335, 20.791], [5.568, 4.302, 22.746], [7.319, 4.336, 20.791], [2.098, 8.321, 18.994], [0.319, 1.812, 20.982], [9.072, 9.546, 22.725], [2.068, 6.743, 22.791], [3.963, 6.778, 12.754], [3.819, 7.057, 20.976], [0.318, 7.057, 20.974], [9.069, 8.173, 21.258], [9.154, 8.663, 19.099], [9.079, 3.281, 19.091], [2.071, 2.926, 21.277], [9.07, 1.486, 22.799], [7.318, 7.057, 20.974], [7.321, 1.812, 20.983], [3.864, 3.227, 17.214], [8.934, 1.473, 15.217], [0.334, 4.663, 18.668], [5.572, 1.486, 22.8], [2.07, 9.549, 22.726], [2.075, 5.756, 18.775], [3.883, 8.56, 17.0], [3.814, 9.582, 20.772], [4.27, 5.43, 11.435], [7.304, 3.724, 11.776], [10.108, 9.32, 13.242], [2.606, 5.074, 14.488], [6.94, 5.448, 16.734], [5.608, 7.009, 17.41], [7.39, 7.617, 13.359], [9.176, 4.123, 15.813], [8.443, 2.232, 12.491], [4.09, 4.262, 15.522], [8.749, 3.138, 14.131], [0.879, 8.769, 16.713], [7.629, 4.761, 13.521], [7.696, 9.684, 15.152], [5.707, 8.59, 12.244], [1.794, 2.415, 15.377], [1.056, 9.211, 14.623]]}, "notes_on_the_results": {"known_limit": "Where our DFT code holds a lanthanide's 4f shell in the core, it uses pslibrary's PAW files with an added f projector. That projector was set by agreement with VASP, so a repeat in VASP isn't wholly independent. "}, "run_times": ["melt and quench of 2 cells with the learned potential PET-MAD, 64 runs (161 atoms): 2,188 to 4,863 s each on 4 vCPUs (AMD EPYC, Intel Xeon).", "r²SCAN relaxation in our DFT code, 128 runs (161 atoms): 121 to 919 s each on 16 vCPUs (AMD EPYC, Intel Xeon).", "HSE06 single point in our DFT code, 4 runs (161 atoms): 596 to 662 s each on 16 vCPUs (AMD EPYC)."]}